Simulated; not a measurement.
{"formula": "Fe4Rh3Ir", "space_group": "Pmmm", "property": "magnetocrystalline anisotropy and orbital moments", "method": {"name": "r²SCAN with spin–orbit coupling, in the projected form, by second variation, summed by tetrahedra", "program": "dft", "known_error": "On 20 ferromagnetic metals in our tests, given their measured structures and orders, it had the measured easy direction for 16 and the anisotropy constant within a factor of two for 10, but another order can reverse its sign. r²SCAN has no unique form for spins that can tilt. On 60 random magnets with small cells, in the DFT code but with smearing, older PAW data and coarser k-meshes, the spin–orbit part in its multicollinear form, which we trust less, differed from the projected form's by a median of 21%, and had the other sign for 6. In the projected form, second variation came within 10% of self-consistent runs for 56 of the 58 of those that had both."}, "notes": ["These values belong to the calculated collinear order, which may well not be the real one, and another order would have others.", "The anisotropy is for 0 K, and includes the dipolar energy. We haven't tested the orbital moments against measurements.", "An element's sites are numbered as they come in the structure.", "The remaining notes are on the crystal's structure and ground state.", "r²SCAN puts the magnetic metals Cr, Fe and Co too low in energy beside many of their compounds, so one that has been made can seem unstable, most of all where that element is among its competing phases.", "The magnetic orders were compared without spin–orbit coupling, which is strong on Rh and Ir, and can change which is lowest.", "r²SCAN can give a metal moments that are too large, or that the real one lacks, and can choose the wrong order."], "caution": "Some of these results are doubtful; see the notes after them.", "structure": {"cell": {"a": 2.994, "b": 4.238, "c": 8.479}, "sites": [["Fe", "1a", 0, 0, 0], ["Fe", "1c", 0, 0, 0.5], ["Fe", "2r", 0, 0.5, 0.25], ["Rh", "1f", 0.5, 0.5, 0], ["Rh", "2s", 0.5, 0, 0.248], ["Ir", "1h", 0.5, 0.5, 0.5]], "relaxed_in": "r²SCAN", "starting_structure": "a calculated one from the Alexandria database"}, "values": {"anisotropy_constant_MJ_per_m3": 0.011, "anisotropy_energy_meV_per_magnetic_atom": 0.0018, "hard_axis": "a", "direction_is_clear_of_the_k_point_error": false, "spin_magnetisation_T": 1.92, "orbital_moments_μB": {"spins along c": {"Fe1": 0.068, "Fe2": 0.106, "Fe3": 0.073, "Rh1": 0.065, "Rh2": 0.067, "Ir": 0.134}, "spins along b": {"Fe1": 0.066, "Fe2": 0.077, "Fe3": 0.09, "Rh1": 0.063, "Rh2": 0.067, "Ir": 0.136}}}, "ground_state": {"method": "r²SCAN", "program": "dft", "energy_above_hull_meV_per_atom": 11, "magnetic_order": "ferromagnetic"}, "notes_on_the_results": {"notes": ["Spin–orbit coupling is added to the collinear state by second variation. In r²SCAN the spin moments within atomic spheres are Fe1 3.46, Fe2 3.40, Fe3 3.44, Rh1 1.12, Rh2 1.15, Ir 1.00 μB. The magnetic atoms are taken to be those of Fe1, Fe2 and Fe3.", "The easiest direction comes out as c. Spins along b cost 0.002 meV per magnetic atom more, and along a, the hardest, 0.529. The barrier between the first two is K = 0.011 MJ/m³, to within about 0.109 from the k-points and how they are summed. K is too near its error, so which direction is easier isn't settled.", "In meV per magnetic atom, the energy along b less that along c is made of +0.0125 from spin–orbit coupling in second variation with smearing, −0.0105 from removing the smearing and −0.0001 from the dipolar fields between the atoms (without a sample's shape). Half the change in each element's spin–orbit energy is Fe −0.0250, Rh +0.0082, Ir +0.0467. That splits what two elements cause together equally between them, and would add up to the first part if second order were exact. Here the shares add up to +0.0299, which is far from it, so they are at best a rough guide to which element causes the anisotropy.", "Orbital moments are means over a site's atoms, projected on orthogonalised (Löwdin) atomic orbitals, in second variation, and positive where parallel to the atom's spin.", "The anisotropy field 2|K|/M would be 0.0143 T and the hardness 0.06, but no field, magnetic hardness or energy product is given as a value, since K's sign isn't settled.", "The elements' parts add up to far more than the first part, as second order isn't enough, so second variation may be far off a self-consistent result.", "The dipolar part is summed over the spin density of the run without spin–orbit coupling. It leaves out each atom's field on itself, taking an atom to be all the points that lie nearest to it. With touching spheres as the atoms, it would be −0.0002 meV per magnetic atom, in place of −0.0001.", "In its projected form, r²SCAN sees the spin density only along the direction that is being tested, so a tilt of the spins away from that direction has no exchange field.", "The finest k-mesh has 13,230 points. The directions' energies are summed on it by tetrahedra, which have no smearing but converge more slowly with the k-mesh. The density, the spin and orbital moments and the elements' shares have a Gaussian smearing of 0.1 eV. The PAW data and the cutoff, of 627 eV, are the defaults of the DFT code.", "The remaining notes are on the crystal's structure and ground state.", "The crystal's relaxation moved far from the starting structure."]}, "run_times": {"this_property": ["r²SCAN single point (8 atoms, 490 k-points, spin-polarised): 38 s on 4 vCPUs (Intel Xeon).", "NumPy and SciPy, dipolar sum over the spin density: 4 s on 4 vCPUs (Intel Xeon).", "r²SCAN single point with force-theorem magnetic anisotropy, continued from the converged state, 2 runs (8 atoms, 490 k-points, spin-polarised): 7.0 min (3,920-point k-mesh for the non-self-consistent bands) and 17 min (13,230-point k-mesh for the non-self-consistent bands) on 4 vCPUs (Intel Xeon).", "Together these used 99 vCPU-minutes."]}}